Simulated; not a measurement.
{"formula": "C16H13BrO2S", "space_group": "P-1", "property": "effective masses", "method": {"name": "r²SCAN+rVV10 without spin–orbit coupling or phonons, as the bare bands' conductivity masses, averaged over each edge's carriers at 300 K", "program": "The DFT code and BoltzTraP2 26.3.1"}, "notes": ["A carrier's mass is the harmonic mean over directions.", "The distance to the next band is the least at one k-point, among the states within 0.1 eV of the edge.", "Coordinates of k are in the reciprocal axes of the conventional cell.", "The remaining notes are on the crystal's structure and ground state.", "In a crystal of molecules, the gap in r²SCAN+rVV10 was typically 35 to 45% narrower than by G₀W₀ in our tests."], "structure": {"cell": {"a": 7.697, "b": 8.165, "c": 12.027, "alpha": 76.94, "beta": 71.29, "gamma": 69.52}, "sites": [["C", "2i", 0.0753, 0.3879, 0.3354], ["C", "2i", 0.0883, 0.4031, 0.2158], ["C", "2i", 0.1391, 0.0246, 0.734], ["C", "2i", 0.1477, 0.22, 0.389], ["C", "2i", 0.1626, 0.9662, 0.847], ["C", "2i", 0.1722, 0.257, 0.1523], ["C", "2i", 0.1809, 0.2818, 0.0233], ["C", "2i", 0.23, 0.0704, 0.3302], ["C", "2i", 0.2352, -0.0032, 0.5225], ["C", "2i", 0.2436, 0.0897, 0.2096], ["C", "2i", 0.2566, 0.927, 0.6406], ["C", "2i", 0.2836, 0.9264, 0.4191], ["C", "2i", 0.3001, 0.8075, 0.8681], ["C", "2i", 0.3892, 0.3155, 0.6754], ["C", "2i", 0.3956, 0.7682, 0.6641], ["C", "2i", 0.4166, 0.7062, 0.778], ["H", "2i", 0.0176, 0.5016, 0.3827], ["H", "2i", 0.0271, 0.1453, 0.7181], ["H", "2i", 0.0352, 0.5326, 0.1692], ["H", "2i", 0.0395, 0.3005, 0.0117], ["H", "2i", 0.0729, 0.0442, 0.9177], ["H", "2i", 0.2254, 0.3978, 0.9762], ["H", "2i", 0.2821, 0.167, 0.9814], ["H", "2i", 0.3061, 0.9766, 0.1615], ["H", "2i", 0.3195, 0.4498, 0.6971], ["H", "2i", 0.3206, 0.2883, 0.618], ["H", "2i", 0.3866, 0.2201, 0.7552], ["H", "2i", 0.4932, 0.6934, 0.5927], ["H", "2i", 0.4736, 0.4159, 0.2062], ["O", "2i", 0.1533, 0.1762, 0.5048], ["O", "2i", 0.2764, 0.6794, 0.3139], ["S", "2i", 0.3641, 0.7001, 0.4026], ["Br", "2i", 0.3257, 0.7311, 0.025]], "relaxed_in": "r²SCAN+rVV10", "starting_structure": "a measured one from the Crystallography Open Database"}, "values": {"electron_mass_mₑ": 3.5, "electron_masses_by_direction_mₑ": {"at 3° from [01−1]": 1.4, "at 8° from a": 10, "at 27° from [1−1−1]": 31}, "electron_density_of_states_mass_mₑ": 4.8, "effective_density_of_conduction_states_at_300_K_per_cm3": 2.6e+20, "conduction_bottom_at": "zone-boundary point k = (0.5, 0.5, 0)", "distance_to_the_next_conduction_band_eV": 0.02, "hole_mass_mₑ": 3.3, "hole_masses_by_direction_mₑ": {"at 14° from [01−1]": 1.7, "at 13° from the normal to the bc plane": 4.2, "at 19° from [011]": 14}, "hole_density_of_states_mass_mₑ": 4.3, "effective_density_of_valence_states_at_300_K_per_cm3": 2.3e+20, "valence_top_at": "zone-boundary point k = (0.5, 0.5, 0)", "distance_to_the_next_valence_band_eV": 0.04}, "ground_state": {"method": "r²SCAN+rVV10", "program": "dft", "energy_above_hull_meV_per_atom": 221, "magnetic_order": "none"}, "notes_on_the_results": {"notes": ["The remaining notes are on the crystal's structure and ground state.", "Its volume ends 5% smaller than in the measured structure from which it began. The calculation leaves out thermal and zero-point expansion."], "on_the_method": {"known_error": "We have no test on crystals of molecules or on bands as narrow as its electrons' and holes', whose masses depend strongly on the functional, and whose real carriers often hop as small polarons."}}, "run_times": {"this_property": ["r²SCAN+rVV10 single point with band energies, 5 runs (66 atoms, 18 k-points): from 27 s (bands at 46 k-points) to 1.7 min (bands at 266 k-points) on 16 vCPUs, summing to 5.6 min.", "BoltzTraP2, band interpolation and Boltzmann transport (66 atoms, 6 bands, 575 irreducible k-points): 5 s on 4 vCPUs (AMD EPYC).", "Together these used 89 vCPU-minutes."]}}